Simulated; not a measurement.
{"formula": "Ca8PtN4", "space_group": "F-43m", "property": "refractive index and optical absorption", "method": {"name": "r²SCAN by independent particles, moved to HSE06's gap, without excitons, local fields, phonons or spin–orbit coupling", "program": "dft", "known_error": "In our tests on 54 crystals with direct gaps over 1.2 eV, it missed the refractive index measured below the gap by 3% on average, while Abbe numbers were about a quarter too high, and absorption near the edge was often only half the measured."}, "notes": ["The onsets share the error of HSE06's gap. In our tests on nine compounds of Pd, Pt or Ir without moments, none an oxide, fluoride or chloride, HSE06 missed the measured gap by 0.3 eV on average, either way.", "The remaining notes are on the crystal's structure and ground state.", "With spin–orbit coupling a gap in r²SCAN is usually too narrow, so it needn't be nearer the real one than the gap without."], "caution": "Some of these results are doubtful; see the notes after them.", "structure": {"cell": {"a": 10.546}, "sites": [["Ca", "16e", 0.1454, 0.1454, 0.1454], ["Ca", "16e", 0.608, 0.608, 0.608], ["Pt", "4a", 0, 0, 0], ["N", "16e", 0.3765, 0.3765, 0.3765]], "relaxed_in": "r²SCAN", "starting_structure": "a calculated one from the Alexandria database"}, "values": {"refractive_index_at_long_wavelengths": 3.37, "electronic_permittivity": 11.4, "refractive_index_at_589_nm": 2.56, "abbe_number": null, "onset_of_direct_absorption_at_1_per_μm_eV": 0.89, "onset_above_band_gap_eV": 0.12, "onset_of_direct_absorption_at_10_per_μm_eV": 0.99, "direct_absorption_at_589_nm_per_μm": 2.5, "efficiency_of_an_ideal_solar_cell_0.5_μm_thick_by_direct_absorption_percent": 23.1}, "ground_state": {"method": "r²SCAN", "program": "dft", "energy_above_hull_meV_per_atom": 88, "magnetic_order": "none"}, "notes_on_the_results": {"notes": ["Every transition is moved up by 0.19 eV, which makes the least direct gap 0.88 eV, as in HSE06. The band gap in HSE06 is 0.77 eV, and without phonons nothing is absorbed between the two.", "The transition across r²SCAN's least direct gap, at Γ, is allowed: its Kane energy 2|p|²/m is 2.09 eV, as a mean over polarisations. That is summed over the 3 transitions within about 0.03 eV of the lowest.", "Up to 8 eV, the mean ε₂, smoothed by 0.1 eV, has 6 peaks, of which the lowest in energy and the most prominent are 26 at 1.2 eV, 8.7 at 2.7 eV, 6.7 at 3.8 eV and 6.9 at 4.6 eV.", "Light of 589 nm lies above the direct gap, so the index there is the real part of a complex one, which we haven't tested and which can change fast with the wavelength. The index rises by 1.0713 from 656 to 486 nm, for an Abbe number of 1.5, which doesn't count, since the crystal absorbs at or near those wavelengths.", "Sunlight (AM1.5G) offers 56.4 mA/cm² above the band gap of 0.77 eV, of which a film 500 nm thick on a mirror, with no reflection at its front, absorbs 51.4 by direct transitions. With only the radiative loss of a perfect absorber with that gap, a film's efficiency would be 23.1%.", "Spin–orbit coupling, which is left out, narrows the least direct gap by 0.22 eV, and may move the onsets by as much. The absorption at 589 nm could then be much stronger.", "The remaining notes are on the crystal's structure and ground state.", "At its size, the gap in r²SCAN is typically 20 to 40% too narrow, by our tests, and can be under half the real one."]}, "run_times": {"this_property": ["HSE06 single point with band energies (13 atoms, 4×4×4 k-mesh, bands at 2 k-points): 34 s on 16 vCPUs (AMD EPYC).", "HSE06 single point (13 atoms, 4×4×4 k-mesh): 22 s on 16 vCPUs (AMD EPYC).", "r²SCAN single point with independent-particle optics (13 atoms, 5×5×5 k-mesh, 159 bands, k·p interpolation between the k-points): 60 s on 4 vCPUs (AMD EPYC).", "r²SCAN single point with independent-particle optics (13 atoms, 5×5×5 k-mesh, 1 k-point for the optics, 65 empty bands): 25 s on 4 vCPUs (AMD EPYC).", "Together these used 21 vCPU-minutes."]}}